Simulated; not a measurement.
{"formula": "Ba3CuTi2O8", "space_group": "C2/m", "property": "band gap and magnetic moments under pressure", "method": {"name": "r²SCAN, from cells of slightly less and more volume with the shape and atoms relaxed, at 0 K", "program": "dft", "known_error": "In our tests of r²SCAN on nine mostly stiff crystals without moments, the gap's dE/d ln V was on average 1.0 eV from the measured one and its dE/dP 7 meV per GPa, though a soft crystal's error per GPa can be many times that, and those tests say nothing of a magnet's slopes."}, "notes": ["The remaining notes are on the crystal's structure and ground state.", "r²SCAN can choose the wrong magnetic order, or give one to a crystal that really has none."], "caution": "Some of these results are doubtful; see the notes after them.", "values": {"gap_slope_with_pressure_meV_per_GPa": -16.7, "gap_slope_with_log_volume_eV": 1.36, "least_direct_gap_slope_with_log_volume_eV": 1.42, "log_moment_slope_with_log_volume": -0.05, "hydrostatic_bulk_modulus_GPa": 81.3}, "structure": {"cell": {"a": 9.805, "b": 5.928, "c": 7.457, "beta": 92.57}, "sites": [["Ba", "2a", 0, 0, 0], ["Ba", "4i", 0.3351, 0, 0.3501], ["Cu", "2c", 0, 0, 0.5], ["Ti", "4i", 0.3267, 0, 0.7798], ["O", "4i", 0.1576, 0, 0.6624], ["O", "4i", 0.3166, 0, 0.0167], ["O", "8j", 0.086, 0.2561, 0.309]], "relaxed_in": "r²SCAN", "starting_structure": "a calculated one from the Alexandria database"}, "ground_state": {"method": "r²SCAN", "program": "dft", "energy_above_hull_meV_per_atom": 76, "band_gap_eV": 1.29, "magnetic_order": "ferromagnetic", "kind_of_order_is_decided_in_this_method": false}, "notes_on_the_results": {"notes": ["With 2% less and more volume (steps of 0.02 in ln V), and the shape and atoms relaxed, in the same magnetic order, the pressure changes by +1.72 and −1.53 GPa, which is a bulk modulus of 81.3 GPa. Each 1% of volume changes a by 0.24%, b by 0.55% and c by 0.21%, and the angles too.", "The r²SCAN gap changes by −28 meV when squeezed and by +26 meV when stretched, so dE/d ln V is 1.36 eV and dE/dP is −16.7 meV per GPa.", "The least direct gap changes by −29 meV when squeezed and by +28 meV when stretched, so its dE/d ln V is 1.42 eV and its dE/dP is −17.5 meV per GPa.", "The integral of the spin density's size, which is 0.08 μB per atom, changes by +0.08% when squeezed and by −0.10% when stretched, so d ln m/d ln V is −0.05. The net moment doesn't change.", "Its elastic constants didn't settle whether the structure is mechanically stable, and these results are for it with its symmetry kept.", "The remaining notes are on the crystal's structure and ground state.", "The crystal's relaxation began in space group P-3m1 with 14 atoms in the primitive cell, and didn't keep that symmetry.", "The magnetic order is undecided, since the lowest states are too close to rank with confidence.", "Without a U, the gap in r²SCAN of a compound with moments on an open d shell can be several times too narrow."]}, "run_times": {"this_property": ["r²SCAN relaxation in a fixed cell, 7 runs (14 atoms, 180 k-points, spin-polarised): from 23 s (4 steps) to 51 s (6 steps) on 16 vCPUs, summing to 4.2 min.", "r²SCAN single point with band energies, 3 runs (14 atoms, 180 k-points, bands at 52 k-points, spin-polarised): 18 to 27 s each on 16 vCPUs (Intel Xeon), summing to 71 s.", "Together these used 87 vCPU-minutes."]}}